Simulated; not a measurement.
{"formula": "MgAl2SiN4", "space_group": "I-42m", "property": "pair of antisites", "of": {"defect": "Al and Mg on each other's sites", "charge": 0}, "method": {"name": "r²SCAN supercell, relaxed in a fixed cell", "program": "dft", "known_error": "It wasn't checked against measurement; in our tests larger cells changed it by up to 0.52 eV, and may change it by more where the two atoms aren't neighbours or leave their sites."}, "notes": ["Two nearby atoms of unlike elements, from among Al, Mg and Si, were exchanged in a supercell of 96 atoms that repeats every 10.4 Å, and all atoms were relaxed in the fixed cell.", "Only the neutral defect was calculated, though in a crystal with a gap a charged one may cost less.", "The remaining notes are on the crystal's structure and ground state.", "The gap in r²SCAN is typically 20 to 30% too narrow, by our tests."], "structure": {"cell": {"a": 4.466, "c": 8.417}, "sites": [["Mg", "2a", 0, 0, 0], ["Al", "4d", 0, 0.5, 0.25], ["Si", "2b", 0, 0, 0.5], ["N", "8i", 0.2211, 0.2211, 0.3737]], "relaxed_in": "r²SCAN", "starting_structure": "a calculated one from the Alexandria database"}, "values": {"energy_to_exchange_two_nearby_atoms_eV": 0.57}, "ground_state": {"method": "r²SCAN", "program": "dft", "energy_above_hull_meV_per_atom": 43, "magnetic_order": "none"}, "notes_on_the_results": {"notes": ["The cheapest pair is Al–Mg (3.07 Å), whose exchange takes 0.57 eV.", "The mean distance to the atoms that were nearest to each site goes from 1.90 to 2.04 Å with Mg on Al's site (4 N) and from 2.06 to 1.92 Å with Al on Mg's site (4 N).", "The crystal's gap in r²SCAN is 3.81 eV, and the swap leaves no level deep in it, and no free electrons or holes. Its filled levels lie up to about 0.2 eV above the valence band.", "A learned potential (PET-OMat) gave DFT its first guesses, and found no other low minimum by pushing the atoms around this pair, leaving aside any in which it goes back. Also relaxed: Al–Si (3.07 Å), 0.34 eV higher. A further pair was relaxed only with that potential, which puts Mg–Si (3.16 Å) higher, though it can misrank them."]}, "run_times": {"this_property": ["The learned potential PET-OMat, relaxations of a supercell with an antisite pair (96 atoms, 3 defect positions): 65 s on 16 vCPUs (AMD EPYC).", "r²SCAN relaxation in a fixed cell, 3 runs (96 atoms, 8 k-points): from 12 s to 51 s (both of those: 4 steps) on 16 vCPUs, summing to 1.7 min.", "r²SCAN single point, 5 runs (96 atoms): from 17 s to 47 s (both of those: 8 k-points, spin-polarised) on 16 vCPUs, summing to 2.5 min.", "r²SCAN single point, 2 runs (8 atoms): 7 s (96 k-points) and 14 s (216 k-points) on 4 vCPUs (Intel Xeon).", "Together these used 87 vCPU-minutes.", "Its runs, timed or not, include those on the perfect crystal."]}}